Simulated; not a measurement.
{"formula": "Sn5W8O22", "space_group": "P6_3/m", "property": "electric field gradients and quadrupole couplings", "method": {"name": "r²SCAN+U (U = 3 eV on W)", "program": "dft", "known_error": "In our tests on 74 crystals, none a known magnet or with a U, 83 quadrupole couplings lay typically 10% from the measured ones, but small ones can be far off, and in four salts with nearly degenerate d orbitals Fe's Mössbauer splittings were mostly 1.6 to 3 times too large."}, "notes": ["The gradients are for atoms at rest. Vzz is the tensor's principal value of largest size. A coupling is the size of eQVzz/h, for the isotope's tabulated quadrupole moment Q (Stone, IAEA, INDC(NDS)-0833, 2021). A site's number counts its element's sites in the structure's order.", "Spin–orbit coupling is left out, which can move the gradients at and beside Sn and W. In our tests it moved some heavy elements' by next to nothing, and Bi's in Bi₂Se₃ by over half.", "We haven't compared a gradient at W1 and W2 with measurement, so the known error doesn't cover it.", "The remaining notes are on the crystal's structure and ground state.", "A U works against bonds between atoms of Mo or W, and favours moments in their place. There are such bonds in this crystal, whose energy above the hull may therefore be much too high, unless the competing phases have them too.", "In our tests on oxides, the gap in r²SCAN with a U missed measured ones by 0.5 eV on average, and was about as often too wide as too narrow."], "caution": "Some of these results are doubtful; see the notes after them.", "structure": {"cell": {"a": 7.739, "c": 18.633}, "sites": [["Sn", "4f", "1/3", "2/3", 0.0682], ["Sn", "6h", 0.1156, 0.3107, 0.25], ["W", "4f", "1/3", "2/3", 0.6701], ["W", "12i", 0.056, 0.2226, 0.56], ["O", "2a", 0, 0, 0.25], ["O", "6h", 0.4662, 0.1658, 0.25], ["O", "12i", 0.0566, 0.2338, 0.1226], ["O", "12i", 0.1221, 0.4645, 0.6245], ["O", "12i", 0.134, 0.72, 0.003]], "relaxed_in": "r²SCAN+U (U = 3 eV on W)", "starting_structure": "a calculated one from the Open Quantum Materials Database"}, "values": {"sites": {"Sn1": {"Vzz_1e21_V_per_m2": -20.6, "asymmetry": 0.0}, "Sn2": {"Vzz_1e21_V_per_m2": -24.2, "asymmetry": 0.62}, "W1": {"Vzz_1e21_V_per_m2": 5.2, "asymmetry": 0.0}, "W2": {"Vzz_1e21_V_per_m2": -15.0, "asymmetry": 0.02}, "O1": {"Vzz_1e21_V_per_m2": -9.3, "asymmetry": 0.0, "Vzz_axis": "along c", "isotope": "17O", "quadrupole_coupling_size_MHz": 5.76, "highest_NQR_line_MHz": 1.73}, "O2": {"Vzz_1e21_V_per_m2": -7.31, "asymmetry": 0.87, "Vzz_axis": "at right angles to c", "isotope": "17O", "quadrupole_coupling_size_MHz": 4.53, "highest_NQR_line_MHz": 1.22}, "O3": {"Vzz_1e21_V_per_m2": -2.32, "asymmetry": 0.06, "Vzz_axis": "at 84° to its shortest bond (to W)", "isotope": "17O", "quadrupole_coupling_size_MHz": 1.44, "highest_NQR_line_MHz": 0.431}, "O4": {"Vzz_1e21_V_per_m2": 3.98, "asymmetry": 0.38, "Vzz_axis": "at 31° to its shortest bond (to W)", "isotope": "17O", "quadrupole_coupling_size_MHz": 2.46, "highest_NQR_line_MHz": 0.72}, "O5": {"Vzz_1e21_V_per_m2": -3.89, "asymmetry": 0.85, "Vzz_axis": "at 68° to its shortest bond (to W)", "isotope": "17O", "quadrupole_coupling_size_MHz": 2.41, "highest_NQR_line_MHz": 0.653}}}, "ground_state": {"method": "r²SCAN+U", "program": "dft", "energy_above_hull_meV_per_atom": 27, "magnetic_order": "none"}, "notes_on_the_results": {"notes": ["By Löwdin's projections, O1's p orbital along the axis of Vzz holds 1.85 electrons, and the two across it 1.60 each on average; O2's p orbital along the axis of Vzz holds 1.80 electrons, and the two across it 1.62 each on average; O4's p orbital along the axis of Vzz holds 1.57 electrons, and the two across it 1.66 each on average. These counts move charge from anions to cations, so they compare only between sites with like neighbours, and to about 0.03 electron. In our tests such counts followed large changes of a gradient, but not always those of about 10%.", "Where the asymmetry is near 1, Vzz's sign and axis say little."]}, "run_times": {"this_property": ["r²SCAN+U single point with electric field gradients (70 atoms, 50 k-points): 26 s on 16 vCPUs (AMD EPYC).", "r²SCAN+U single point (70 atoms, 50 k-points): 37 s on 16 vCPUs (AMD EPYC).", "Together these used 17 vCPU-minutes."]}}